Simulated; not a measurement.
{"formula": "Li2CeSnS4", "space_group": "P2/m", "property": "Bader charges", "method": {"name": "r²SCAN, with Bader's analysis of the density", "program": "our DFT code", "known_error": "In our tests on over 100 crystals, our DFT code's and VASP's mean charges of an element differed by 0.01 e in the median, and by about 0.3 e at most, in perchlorates, where our DFT code's match a calculation with all the electrons."}, "notes": ["Sites are numbered by element in the order of the structure's list, and are given only where an element's atoms differ by 0.05 e or more.", "A Bader charge is not an oxidation state: in a salt it's usually smaller, and in an alloy it also counts how the atoms share the space.", "Our own script averages the atoms' charges, and gives any maximum of the density on a bond between two like atoms of a non-metal or metalloid to those atoms.", "Electrons between the atoms, as in an electride, count as an atom's unless the density has a maximum there.", "The values leave out spin–orbit coupling.", "The remaining notes are on the crystal's structure and ground state.", "r²SCAN leaves the 4f electron of trivalent Ce at the Fermi level, which can make an insulator a metal. A partly filled 4f shell has several states in r²SCAN, and a calculation can end in one that is up to 0.1 eV per atom above the lowest.", "r²SCAN can give a metal moments that are too large, or that the real one lacks, and can choose the wrong order."], "caution": "The crystal's structure or ground state is in some doubt; see the notes after the results.", "structure": {"cell": {"a": 6.599, "b": 3.942, "c": 6.925, "beta": 110.49}, "sites": [["Li", "1a", 0, 0, 0], ["Li", "1f", 0, 0.5, 0.5], ["Ce", "1e", 0.5, 0.5, 0], ["Sn", "1g", 0.5, 0, 0.5], ["S", "2m", 0.2444, 0, 0.7408], ["S", "2n", 0.2432, 0.5, 0.2487]], "relaxed_in": "r²SCAN", "starting_structure": "a calculated one from the Alexandria database"}, "values": {"mean_charges_e": {"Li": 0.91, "Ce": 1.89, "Sn": 1.26, "S": -1.24}, "charges_of_unlike_sites_e": {"S1": -1.27, "S2": -1.21}, "mean_basin_volumes_Å3": {"Li": 4.0, "Ce": 19.2, "Sn": 18.9, "S": 30.7}}, "ground_state": {"method": "r²SCAN", "program": "our DFT code", "energy_above_hull_meV_per_atom": 79, "magnetic_order": "ferromagnetic", "kind_of_order_is_decided_in_this_method": false}, "notes_on_the_results": {"notes": ["The remaining notes are on the crystal's structure and ground state.", "The magnetic order is undecided, since the lowest states are too close to rank with confidence."]}, "run_times": {"this_property": ["Our DFT code, r²SCAN single point with Bader charges (8 atoms, 560 k-points, spin-polarised): 66 s on 16 vCPUs (Intel Xeon)."]}}